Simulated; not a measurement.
{"fragment": "SiH2Cl", "formula": "SiH2Cl", "covered_by": "N(CH3)2*, 6 in the cell, or 3.9 a nm²", "face": "NbSi₂(10-12)", "about": "Part of a network of reactions for the thermal atomic layer deposition of NbSi2 on itself. The slab was cut from the crystal at rev-vdW-DF2's lattice (a = 4.810, c = 6.607 Å), and is 7.6 Å thick, with its lowest 52% of atoms held and Si outermost. In rev-vdW-DF2 it had the lowest surface energy, by only 1 to 3%, of 24 endings of 6 low-index faces that aren't polar, each in its smallest cell, at chemical potentials midway between those of the film's equilibria with its two neighbouring solids. In rev-vdW-DF2's tests of this slab with Cl, CO and an adatom, a finer k-mesh than the energies' moved an energy of adsorption by up to 0.006 eV (0.5%), a wider cell (where the site was the same) by 0.01 eV (1.0%), and more held layers by 0.03 eV (2.5%), where the percentages are of those energies' mean size.", "method": "Plane-wave PAW DFT in our DFT code. rev-vdW-DF2 made the structures and vibrations, from starts that learned potentials proposed, and r²SCAN+rVV10, optB88-vdW and RPBE are single points on those structures. optB88-vdW is close kin to rev-vdW-DF2, so their agreement shows little. RPBE has no dispersion, so it binds large fragments too weakly, to the slab and to each other. A star marks what is adsorbed. Energies are electronic, with no zero-point energy unless they say so. PET-MAD ran with D3 dispersion. The slab is Nb27Si60, with its lowest 45 atoms held, in a cell of 1.53 nm² by 25 Å, with a dipole correction. Its k-mesh is 2×2 shifted for structures and 3×3 shifted for energies, which are extrapolated from a Gaussian smearing of 0.2 eV. Each energy had a search for lower electronic states. rev-vdW-DF2's also tested for a magnet, and the other methods have spin only where it found one. In a bond or a structure the slab's atoms are marked (s) and the layer's (l), and z is from the slab's highest atom under the layer alone. Atoms count as bonded within 1.22 times the sum of their covalent radii plus 0.1 Å, and hollows of different stacking aren't told apart. Wavenumbers are with the slab held still, so by the reduced mass the stretch of a bond to one of its atoms is too low, by up to about half where that atom is much the lighter. The layer is held still too, so the stretch of a heavy atom's bond to one of its light atoms can be several times too low. The layer's copies are spectators, and whatever the equation names is added to them. Every structure has that same count, which stay whole on the slab but are arranged anew, and its energy is taken against the layer alone, as its own search arranged it, which needn't be the lowest way. What is added can squeeze the spectators into the rest of a small cell, which can cost more than on a wide face at this coverage. Only a metal atom that is added, bare or in a complex, may bond to spectators, and not if one of its ligands is their like. Any other bond to one counts as another species, and so as another step. Whether such a layer would form, or last at a process's temperature, isn't tested here.", "the_layer_alone_in_rev-vdW-DF2": {"copies_by_their_bonds": {"N to 1 Nb and 1 Si": 3, "N to 1 Si": 3}}, "known_errors": ["Against 9 binding energies of H, O and small molecules on Ru, Rh and Ir, derived from measurements, the mean absolute error was 0.33 eV (29% of the mean size) in rev-vdW-DF2, 0.49 (43%) in r²SCAN+rVV10, 0.33 (29%) in optB88-vdW and 0.29 (25%) in RPBE. In rev-vdW-DF2, all of them were too strong. RPBE's error is mostly that of NH₃ and two alkanes, which it binds too weakly or not at all. In rev-vdW-DF2, 7 differences between them of over 0.2 eV (0.61 on average) were 25% off, and 100% had the right sign. So rev-vdW-DF2 missed our pass mark (0.2 eV and 25%, with differences under 50% off and 85% right in sign). Trends between faces are barely tested. No measured case had a halogen, a precursor or a large ligand, or was on Mo or a compound.", "That check is of clean faces. Among spectators only two values were checked, water's binding among O on Ru and CO's barrier to burning among O on Rh (with 0.44 of a layer, against the measured 0.5), and the mean absolute error was 0.18 eV (20% of the mean size) in rev-vdW-DF2, 0.33 (37%) in r²SCAN+rVV10, 0.18 (21%) in optB88-vdW and 0.27 (30%) in RPBE. These are too few for a pass.", "A lower arrangement may exist. A fragment that is no step's reactant has seldom had such a start.", "Of 161 random states and tops on covered faces, a search twice as long from another seed found one lower by over 0.1 eV for 29 (18%), by 1.12 eV at most, and only a higher one for 25. It found one for 1 of the 2 that had none.", "In 14 random cases with no spin in the narrower cells, VASP's r²SCAN+rVV10 gave the saddles' heights over their two ends within 0.008 eV of this program's on average (1.0% of their mean size), and 0.04 eV at worst."], "search": "The learned potential PET-MAD relaxed 62 starts, and then 48 changes to the lowest. Some were set aside, as it broke up (5 starts); it bonded to a spectator (1 start); one of the slab's atoms left its site (1 start). Another learned potential relaxed the lowest again. DFT relaxed 5 of the proposed structures.", "reaction": "SiH4(g) + HCl(g) → SiH2Cl* + 1.5 H2(g)", "its_energy_eV": {"covered": {"rev-vdW-DF2": -1.5, "r²SCAN+rVV10": -1.59, "optB88-vdW": -1.35, "RPBE": -0.29, "range": "1.30 eV, 110% of their mean size (0.24 eV without RPBE)", "signs": "agree"}, "clean": {"rev-vdW-DF2": -1.79, "r²SCAN+rVV10": -1.85, "optB88-vdW": -1.6, "RPBE": -1.02}}, "rise_from_the_clean_face_eV": {"rev-vdW-DF2": 0.28, "r²SCAN+rVV10": 0.26, "optB88-vdW": 0.25, "RPBE": 0.74, "range": "0.49 eV, 128% of their mean size (0.03 eV without RPBE)", "signs": "agree"}, "in_rev-vdW-DF2": {"bonded": "Si to 2 Nb and 2 Si; H to 1 Nb (×2)", "bonded_on_the_clean_face": "Si to 2 Nb and 2 Si; H to 1 Nb (×2)", "bonds_to_the_slab_Å": {"Si1–Si(s)": [2.41, 2.63], "Si1–Nb(s)": [2.6, 2.69], "H2–Nb(s)": [1.85], "H3–Nb(s)": [1.87]}, "own_bonds_Å": {"Si1–H2": 1.73, "Si1–H3": 1.72, "Si1–Cl4": 2.14}, "bader_charge_e": -0.68, "bader_charges_e": {"Si1": 1.08, "H2": -0.53, "H3": -0.51, "Cl4": -0.73}, "work_function_eV": {"the_layer_alone": 3.46, "with_it": 3.64}, "wavenumbers_cm-1": "112 121 174 240 281 453 502 533 1058 1085 1505 1612", "to_the_nearest_spectators_Å": ["H2–H(l) 1.91", "Cl4–H(l) 2.69", "Cl4–H(l) 2.77"], "structure_Å": "Si1 0.00 0.00 0.24; H2 0.69 -1.58 0.36; H3 -1.59 -0.66 0.17; Cl4 -0.07 -0.21 2.37; Nb(s) -1.83 -0.47 -1.67; Nb(s) 1.17 -1.62 -1.43; Si(s) -0.88 2.25 -0.81; Si(s) 2.01 0.97 -0.68; H(l) 0.34 -3.19 1.31; H(l) -0.54 2.39 1.90; H(l) -2.56 -1.23 3.02"}, "run_times": ["a search for a fragment's layers with the learned potential PET-MAD (195 atoms): 8,173 s on 16 vCPUs (AMD EPYC).", "anneals by molecular dynamics, and relaxations with a learned potential, and not DFT (141 atoms): 118 s on one shared H100.", "relaxations with a learned potential, and not DFT, 2 runs (141 to 145 atoms): 1 to 2 s each on one shared H100.", "rev-vdW-DF2 relaxation of a slab in our DFT code, 10 runs (141 to 145 atoms): 126 to 543 s each on 16 vCPUs (AMD EPYC, Intel Xeon).", "rev-vdW-DF2 single point on a slab in our DFT code, with a search for lower electronic states, 3 runs (141 to 145 atoms): 25 to 388 s each on 16 vCPUs (AMD EPYC).", "a search for a fragment's poses with the learned potential PET-MAD (91 atoms): 195 s on 16 vCPUs (AMD EPYC).", "a search for a fragment's poses among spectators with the learned potential PET-MAD (145 atoms): 538 s on 16 vCPUs (AMD EPYC).", "r²SCAN+rVV10 single point on a slab in our DFT code, with a search for lower electronic states, 2 runs (141 to 145 atoms): 207 to 402 s each on 16 vCPUs (AMD EPYC, Intel Xeon).", "optB88-vdW single point on a slab in our DFT code, with a search for lower electronic states, 2 runs (141 to 145 atoms): 76 to 90 s each on 16 vCPUs (AMD EPYC).", "RPBE single point on a slab in our DFT code, with a search for lower electronic states, 2 runs (141 to 145 atoms): 40 to 77 s each on 16 vCPUs (AMD EPYC).", "rev-vdW-DF2 force constants of an adsorbate by finite differences in our DFT code (145 atoms): 578 s on 16 vCPUs (Intel Xeon)."]}